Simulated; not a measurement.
{"material": "amorphous B₀.₉Si₀.₁O₀.₃₄N₀.₈ on 4H-SiC", "family": "amorphous insulators on GaN and silicon carbide", "design": {"channel": "4H-SiC", "host": "B", "guest": "Si", "share": 0.1, "nitrogen": 0.7}, "what": "one periodic stack of amorphous B₀.₉Si₀.₁O₀.₃₄N₀.₈ and 4H-SiC(0001), with two interfaces", "formula": "B61C120H24N61O26Si127", "method": "Quenched from the melt with the learned potential PET-MAD, and partly relaxed in r²SCAN with the channel's inner planes held. The barriers use this stack's line-up, HSE06 edges for the channel, and dielectric-dependent PBE0 edges for the vibrating glass. The channel is two mirrored halves, whose backs are capped with hydrogen and face each other across a gap.", "check_against_measurements": {"summary": "Barriers for holes were compared with 18 photoemission values from three groups, mostly of simple oxides on GaN. A change of insulator within one group's values was 0.63 eV off, against 1.03 eV for predicting no change, but among the metal oxides alone it was hardly better than predicting no change. Barriers for electrons failed the same check (1.6 eV off, no better than no change), and oxynitrides, the interface's own dipole and the other properties are unchecked.", "properties": {"barrier for holes": {"bar": "missed, with an error in a change of 0.63 eV, where 0.5 was allowed and predicting no change gives 1.03", "least_change_taken_as_resolved": "0.65 eV"}}, "failed": {"barrier for electrons": "an error in a change of 1.63 eV, against a bar of 0.50 and 1.60 for predicting no change"}}, "known_limit": "Against 12 measured cases on GaN and SiC, ten of this method's conduction edges were within about 0.8 eV, as often high as low. MgO's was about 3 eV too low, and that of an oxide of Al and Ti 1.5 eV too high. So a change in the barrier for electrons between insulators was no better than predicting none.", "caveats": ["By our own rule, a cell is partly crystallised if its cations' strongest Bragg peak is over half a perfect crystal's. Glassy ones have 0.15 to 0.4 of it, and some lie between.", "The hybrid's gaps of these glasses can miss those of real films by about 2 eV either way. Silica's is 9.9 eV against a measured 8.9 (Afanas'ev and Stesmans, 2000), and MgO's barriers on GaN are 2.3 eV for holes and 0.1 for electrons, against a measured 1.2 and 2.8 (Supardan and colleagues, 2019)."], "quench_ps": 13.8, "partly_crystallised": false, "strongest_bragg_peak_of_the_cations": 0.132, "barriers_ev": {"electrons": 2.823, "holes": 0.254}, "r2scan_gap_at_one_k_point_ev": 0.753, "largest_force_left_ev_angstrom": 0.157, "structure_from_learned_potential": {"lattice_angstrom": [[9.228, 5.328, 0.0], [-9.228, 5.328, 0.0], [0.0, 0.0, 46.809]], "sites_fractional": [["Si", 0.0043, 0.5152, 0.5866], ["Si", 0.1671, 0.8436, 0.5828], ["Si", 0.0031, 0.0042, 0.5851], ["Si", 0.1689, 0.3391, 0.5822], ["Si", 0.3354, 0.6826, 0.5841], ["Si", 0.3324, 0.1694, 0.584], ["Si", 0.491, 0.4988, 0.5857], ["Si", 0.6623, 0.8278, 0.5852], ["Si", 0.4989, 0.0032, 0.5839], ["Si", 0.6626, 0.3296, 0.5892], ["Si", 0.8317, 0.6693, 0.5848], ["Si", 0.8378, 0.1619, 0.5881], ["C", 0.1675, 0.6748, 0.5709], ["C", 0.3344, 0.0051, 0.5698], ["C", 0.1673, 0.1705, 0.5706], ["C", 0.3331, 0.5101, 0.5714], ["C", 0.5044, 0.8401, 0.5711], ["C", 0.5009, 0.3359, 0.5733], ["C", 0.6624, 0.6627, 0.5725], ["C", 0.8327, 0.9973, 0.5731], ["C", 0.6717, 0.1689, 0.5744], ["C", 0.8295, 0.4986, 0.5741], ["C", 0.9971, 0.8364, 0.5707], ["C", 0.998, 0.3376, 0.5744], ["Si", 0.1667, 0.6679, 0.531], ["Si", 0.3333, 0.0007, 0.5305], ["Si", 0.167, 0.1666, 0.5308], ["Si", 0.3337, 0.5023, 0.5312], ["Si", 0.5009, 0.8347, 0.5311], ["Si", 0.5007, 0.3338, 0.5321], ["Si", 0.6658, 0.6655, 0.5317], ["Si", 0.833, 0.9993, 0.5319], ["Si", 0.6683, 0.1676, 0.5325], ["Si", 0.8318, 0.4987, 0.5325], ["Si", 0.9993, 0.8341, 0.531], ["Si", 0.9986, 0.3341, 0.5323], ["C", 0.1667, 0.5, 0.5183], ["C", 0.3333, 0.8333, 0.5183], ["C", 0.1667, 1.0, 0.5183], ["C", 0.3333, 0.3333, 0.5183], ["C", 0.5, 0.6667, 0.5183], ["C", 0.5, 0.1667, 0.5183], ["C", 0.6667, 0.5, 0.5183], ["C", 0.8333, 0.8333, 0.5183], ["C", 0.6667, 1.0, 0.5183], ["C", 0.8333, 0.3333, 0.5183], ["C", 0.0, 0.6667, 0.5183], ["C", 0.0, 0.1667, 0.5183], ["Si", 0.1667, 0.5, 0.4779], ["Si", 0.3333, 0.8333, 0.4779], ["Si", 0.1667, 1.0, 0.4779], ["Si", 0.3333, 0.3333, 0.4779], ["Si", 0.5, 0.6667, 0.4779], ["Si", 0.5, 0.1667, 0.4779], ["Si", 0.6667, 0.5, 0.4779], ["Si", 0.8333, 0.8333, 0.4779], ["Si", 0.6667, 1.0, 0.4779], ["Si", 0.8333, 0.3333, 0.4779], ["Si", 0.0, 0.6667, 0.4779], ["Si", 0.0, 0.1667, 0.4779], ["C", 0.1667, 0.6667, 0.4644], ["C", 0.3333, 0.0, 0.4644], ["C", 0.1667, 0.1667, 0.4644], ["C", 0.3333, 0.5, 0.4644], ["C", 0.5, 0.8333, 0.4644], ["C", 0.5, 0.3333, 0.4644], ["C", 0.6667, 0.6667, 0.4644], ["C", 0.8333, 0.0, 0.4644], ["C", 0.6667, 0.1667, 0.4644], ["C", 0.8333, 0.5, 0.4644], ["C", 0.0, 0.8333, 0.4644], ["C", 0.0, 0.3333, 0.4644], ["Si", 0.1667, 0.6667, 0.4241], ["Si", 0.3333, 0.0, 0.4241], ["Si", 0.1667, 0.1667, 0.4241], ["Si", 0.3333, 0.5, 0.4241], ["Si", 0.5, 0.8333, 0.4241], ["Si", 0.5, 0.3333, 0.4241], ["Si", 0.6667, 0.6667, 0.4241], ["Si", 0.8333, 0.0, 0.4241], ["Si", 0.6667, 0.1667, 0.4241], ["Si", 0.8333, 0.5, 0.4241], ["Si", 0.0, 0.8333, 0.4241], ["Si", 0.0, 0.3333, 0.4241], ["C", 1.0, 0.5, 0.4107], ["C", 0.1667, 0.8333, 0.4107], ["C", 0.0, 0.0, 0.4107], ["C", 0.1667, 0.3333, 0.4107], ["C", 0.3333, 0.6667, 0.4107], ["C", 0.3333, 0.1667, 0.4107], ["C", 0.5, 0.5, 0.4107], ["C", 0.6667, 0.8333, 0.4107], ["C", 0.5, 1.0, 0.4107], ["C", 0.6667, 0.3333, 0.4107], ["C", 0.8333, 0.6667, 0.4107], ["C", 0.8333, 0.1667, 0.4107], ["Si", 1.0, 0.5, 0.3703], ["Si", 0.1667, 0.8333, 0.3703], ["Si", 0.0, 0.0, 0.3703], ["Si", 0.1667, 0.3333, 0.3703], ["Si", 0.3333, 0.6667, 0.3703], ["Si", 0.3333, 0.1667, 0.3703], ["Si", 0.5, 0.5, 0.3703], ["Si", 0.6667, 0.8333, 0.3703], ["Si", 0.5, 1.0, 0.3703], ["Si", 0.6667, 0.3333, 0.3703], ["Si", 0.8333, 0.6667, 0.3703], ["Si", 0.8333, 0.1667, 0.3703], ["C", 0.1667, 0.6667, 0.3568], ["C", 0.3333, 0.0, 0.3568], ["C", 0.1667, 0.1667, 0.3568], ["C", 0.3333, 0.5, 0.3568], ["C", 0.5, 0.8333, 0.3568], ["C", 0.5, 0.3333, 0.3568], ["C", 0.6667, 0.6667, 0.3568], ["C", 0.8333, 0.0, 0.3568], ["C", 0.6667, 0.1667, 0.3568], ["C", 0.8333, 0.5, 0.3568], ["C", 0.0, 0.8333, 0.3568], ["C", 0.0, 0.3333, 0.3568], ["H", 0.1667, 0.6667, 0.334], ["H", 0.3333, 0.0, 0.334], ["H", 0.1667, 0.1667, 0.334], ["H", 0.3333, 0.5, 0.334], ["H", 0.5, 0.8333, 0.334], ["H", 0.5, 0.3333, 0.334], ["H", 0.6667, 0.6667, 0.334], ["H", 0.8333, 0.0, 0.334], ["H", 0.6667, 0.1667, 0.334], ["H", 0.8333, 0.5, 0.334], ["H", 0.0, 0.8333, 0.334], ["H", 0.0, 0.3333, 0.334], ["Si", 0.0066, 0.4981, 0.0003], ["Si", 0.1676, 0.8342, 0.0034], ["Si", 0.999, 0.0031, 0.0074], ["Si", 0.1578, 0.3266, 0.001], ["Si", 0.3353, 0.6689, 0.0001], ["Si", 0.3272, 0.1708, 0.9997], ["Si", 0.5058, 0.5067, 0.9974], ["Si", 0.662, 0.83, 0.9991], ["Si", 0.4904, 0.0089, 0.9984], ["Si", 0.666, 0.3395, 0.9993], ["Si", 0.8366, 0.6682, 0.0006], ["Si", 0.8305, 0.179, 0.0003], ["C", 0.1677, 0.6671, 0.0146], ["C", 0.3295, 0.0061, 0.0143], ["C", 0.166, 0.1678, 0.0153], ["C", 0.3337, 0.4984, 0.012], ["C", 0.5, 0.8411, 0.0117], ["C", 0.4986, 0.3375, 0.0119], ["C", 0.6692, 0.6694, 0.0135], ["C", 0.8299, 0.0034, 0.0107], ["C", 0.6604, 0.1693, 0.0129], ["C", 0.8373, 0.5014, 0.0126], ["C", 0.9992, 0.8358, 0.0144], ["C", 0.9991, 0.3331, 0.0156], ["Si", 0.1669, 0.6659, 0.0544], ["Si", 0.3338, 0.0017, 0.0543], ["Si", 0.1676, 0.1674, 0.0553], ["Si", 0.3338, 0.4998, 0.0531], ["Si", 0.4997, 0.8349, 0.053], ["Si", 0.5, 0.3345, 0.0531], ["Si", 0.6662, 0.6662, 0.0537], ["Si", 0.8319, 0.0006, 0.054], ["Si", 0.6652, 0.1673, 0.0535], ["Si", 0.8339, 0.4995, 0.0535], ["Si", 0.9996, 0.8332, 0.0552], ["Si", 0.0001, 0.3341, 0.0547], ["C", 0.1667, 0.5, 0.0671], ["C", 0.3333, 0.8333, 0.0671], ["C", 0.1667, 1.0, 0.0671], ["C", 0.3333, 0.3333, 0.0671], ["C", 0.5, 0.6667, 0.0671], ["C", 0.5, 0.1667, 0.0671], ["C", 0.6667, 0.5, 0.0671], ["C", 0.8333, 0.8333, 0.0671], ["C", 0.6667, 1.0, 0.0671], ["C", 0.8333, 0.3333, 0.0671], ["C", 0.0, 0.6667, 0.0671], ["C", 0.0, 0.1667, 0.0671], ["Si", 0.1667, 0.5, 0.1076], ["Si", 0.3333, 0.8333, 0.1076], ["Si", 0.1667, 1.0, 0.1076], ["Si", 0.3333, 0.3333, 0.1076], ["Si", 0.5, 0.6667, 0.1076], ["Si", 0.5, 0.1667, 0.1076], ["Si", 0.6667, 0.5, 0.1076], ["Si", 0.8333, 0.8333, 0.1076], ["Si", 0.6667, 1.0, 0.1076], ["Si", 0.8333, 0.3333, 0.1076], ["Si", 0.0, 0.6667, 0.1076], ["Si", 0.0, 0.1667, 0.1076], ["C", 0.1667, 0.6667, 0.1211], ["C", 0.3333, 0.0, 0.1211], ["C", 0.1667, 0.1667, 0.1211], ["C", 0.3333, 0.5, 0.1211], ["C", 0.5, 0.8333, 0.1211], ["C", 0.5, 0.3333, 0.1211], ["C", 0.6667, 0.6667, 0.1211], ["C", 0.8333, 0.0, 0.1211], ["C", 0.6667, 0.1667, 0.1211], ["C", 0.8333, 0.5, 0.1211], ["C", 0.0, 0.8333, 0.1211], ["C", 0.0, 0.3333, 0.1211], ["Si", 0.1667, 0.6667, 0.1614], ["Si", 0.3333, 0.0, 0.1614], ["Si", 0.1667, 0.1667, 0.1614], ["Si", 0.3333, 0.5, 0.1614], ["Si", 0.5, 0.8333, 0.1614], ["Si", 0.5, 0.3333, 0.1614], ["Si", 0.6667, 0.6667, 0.1614], ["Si", 0.8333, 0.0, 0.1614], ["Si", 0.6667, 0.1667, 0.1614], ["Si", 0.8333, 0.5, 0.1614], ["Si", 0.0, 0.8333, 0.1614], ["Si", 0.0, 0.3333, 0.1614], ["C", 1.0, 0.5, 0.1747], ["C", 0.1667, 0.8333, 0.1747], ["C", 0.0, 0.0, 0.1747], ["C", 0.1667, 0.3333, 0.1747], ["C", 0.3333, 0.6667, 0.1747], ["C", 0.3333, 0.1667, 0.1747], ["C", 0.5, 0.5, 0.1747], ["C", 0.6667, 0.8333, 0.1747], ["C", 0.5, 1.0, 0.1747], ["C", 0.6667, 0.3333, 0.1747], ["C", 0.8333, 0.6667, 0.1747], ["C", 0.8333, 0.1667, 0.1747], ["Si", 1.0, 0.5, 0.2152], ["Si", 0.1667, 0.8333, 0.2152], ["Si", 0.0, 0.0, 0.2152], ["Si", 0.1667, 0.3333, 0.2152], ["Si", 0.3333, 0.6667, 0.2152], ["Si", 0.3333, 0.1667, 0.2152], ["Si", 0.5, 0.5, 0.2152], ["Si", 0.6667, 0.8333, 0.2152], ["Si", 0.5, 1.0, 0.2152], ["Si", 0.6667, 0.3333, 0.2152], ["Si", 0.8333, 0.6667, 0.2152], ["Si", 0.8333, 0.1667, 0.2152], ["C", 0.1667, 0.6667, 0.2286], ["C", 0.3333, 0.0, 0.2286], ["C", 0.1667, 0.1667, 0.2286], ["C", 0.3333, 0.5, 0.2286], ["C", 0.5, 0.8333, 0.2286], ["C", 0.5, 0.3333, 0.2286], ["C", 0.6667, 0.6667, 0.2286], ["C", 0.8333, 0.0, 0.2286], ["C", 0.6667, 0.1667, 0.2286], ["C", 0.8333, 0.5, 0.2286], ["C", 0.0, 0.8333, 0.2286], ["C", 0.0, 0.3333, 0.2286], ["H", 0.1667, 0.6667, 0.2515], ["H", 0.3333, 0.0, 0.2515], ["H", 0.1667, 0.1667, 0.2515], ["H", 0.3333, 0.5, 0.2515], ["H", 0.5, 0.8333, 0.2515], ["H", 0.5, 0.3333, 0.2515], ["H", 0.6667, 0.6667, 0.2515], ["H", 0.8333, 0.0, 0.2515], ["H", 0.6667, 0.1667, 0.2515], ["H", 0.8333, 0.5, 0.2515], ["H", 0.0, 0.8333, 0.2515], ["H", 0.0, 0.3333, 0.2515], ["B", 0.422, 0.8136, 0.8582], ["B", 0.5555, 0.6854, 0.6972], ["B", 0.9685, 0.6761, 0.8445], ["N", 0.7737, 0.127, 0.8863], ["B", 0.0867, 0.7126, 0.6902], ["B", 0.1187, 0.3415, 0.6664], ["N", 0.5766, 0.4017, 0.7776], ["N", 0.9864, 0.902, 0.7896], ["N", 0.4681, 0.004, 0.6207], ["O", 0.7807, 0.1339, 0.6776], ["O", 0.4468, 0.4788, 0.6204], ["B", 0.4416, 0.939, 0.9375], ["B", 0.9544, 0.463, 0.6773], ["N", 0.8634, 0.3706, 0.8794], ["B", 0.0483, 0.7578, 0.8961], ["B", 0.4594, 0.3187, 0.7906], ["N", 0.2764, 0.4315, 0.6609], ["O", 0.1839, 0.34, 0.617], ["O", 0.1696, 0.8816, 0.8869], ["N", 0.3054, 0.1756, 0.9621], ["B", 0.6801, 0.354, 0.654], ["O", 0.9023, 0.5287, 0.8379], ["N", 0.5024, 0.9757, 0.6976], ["B", 0.2321, 0.8433, 0.8257], ["Si", 0.9335, 0.9283, 0.7558], ["B", 0.5751, 0.6784, 0.9477], ["N", 0.4146, 0.5615, 0.7067], ["Si", 0.0612, 0.25, 0.8435], ["N", 0.705, 0.1499, 0.7362], ["N", 0.8338, 0.4589, 0.6623], ["N", 0.0328, 0.1801, 0.6675], ["N", 0.6138, 0.2819, 0.6267], ["B", 0.28, 0.9364, 0.9067], ["B", 0.7583, 0.6896, 0.7215], ["N", 0.243, 0.9082, 0.7976], ["B", 0.1907, 0.5727, 0.9598], ["B", 0.9154, 0.383, 0.7743], ["B", 0.9213, 0.1565, 0.6891], ["N", 0.2177, 0.2808, 0.9191], ["B", 0.6738, 0.0872, 0.9089], ["N", 0.073, 0.7933, 0.8291], ["B", 0.85, 0.5955, 0.6763], ["N", 0.5628, 0.9546, 0.9205], ["B", 0.2154, 0.2452, 0.949], ["O", 0.4512, 0.606, 0.8277], ["B", 0.1616, 0.793, 0.9419], ["B", 0.1785, 0.4714, 0.8034], ["B", 0.4369, 0.651, 0.8009], ["N", 0.2939, 0.8383, 0.9261], ["B", 0.6425, 0.177, 0.7895], ["N", 0.3811, 0.4894, 0.873], ["N", 0.5434, 0.5344, 0.9602], ["N", 0.3316, 0.827, 0.8423], ["B", 0.8272, 0.2352, 0.8645], ["B", 0.0912, 0.2762, 0.9061], ["N", 0.9898, 0.302, 0.9204], ["N", 0.839, 0.2278, 0.9654], ["B", 0.6912, 0.8337, 0.81], ["O", 0.027, 0.5757, 0.62], ["B", 0.7655, 0.0709, 0.6475], ["B", 0.2248, 0.8132, 0.7343], ["B", 0.3409, 0.4968, 0.8438], ["B", 0.8972, 0.5011, 0.8671], ["N", 0.0192, 0.5665, 0.7018], ["B", 0.7523, 0.3075, 0.7353], ["O", 0.7202, 0.2305, 0.9224], ["B", 0.6339, 0.8664, 0.7642], ["B", 0.5911, 0.7926, 0.6459], ["N", 0.6706, 0.3462, 0.9617], ["N", 0.4543, 0.0329, 0.9621], ["O", 0.5332, 0.8639, 0.7466], ["Si", 0.6132, 0.4468, 0.9389], ["B", 0.3651, 0.9762, 0.7785], ["N", 0.5787, 0.7725, 0.7903], ["O", 0.1597, 0.8255, 0.9694], ["Si", 0.5216, 0.0027, 0.7349], ["B", 0.86, 0.2796, 0.9043], ["N", 0.5172, 0.6826, 0.667], ["B", 0.0791, 0.1925, 0.7317], ["O", 0.8623, 0.6771, 0.9665], ["B", 0.6223, 0.0026, 0.6806], ["N", 0.7871, 0.2805, 0.7922], ["Si", 0.3518, 0.3469, 0.8935], ["B", 0.8082, 0.0922, 0.7383], ["B", 0.6423, 0.4617, 0.7513], ["B", 0.3784, 0.104, 0.9485], ["N", 0.6386, 0.9393, 0.6553], ["N", 0.4978, 0.3526, 0.9118], ["N", 0.5115, 0.0717, 0.7873], ["N", 0.3291, 0.66, 0.9637], ["N", 0.0453, 0.035, 0.6228], ["N", 0.6563, 0.3657, 0.7293], ["B", 0.5404, 0.8218, 0.9065], ["N", 0.1165, 0.2761, 0.9656], ["B", 0.3528, 0.883, 0.6866], ["B", 0.0172, 0.5563, 0.7322], ["N", 0.8969, 0.2364, 0.8378], ["B", 0.8857, 0.6612, 0.9384], ["B", 0.1764, 0.015, 0.6248], ["N", 0.0694, 0.1137, 0.8241], ["B", 0.3762, 0.8583, 0.632], ["O", 0.6371, 0.7855, 0.6193], ["O", 0.329, 0.8361, 0.6593], ["O", 0.0765, 0.0832, 0.7471], ["B", 0.7404, 0.2672, 0.9521], ["B", 0.9018, 0.3059, 0.8119], ["N", 0.7883, 0.9715, 0.7572], ["B", 0.9487, 0.9722, 0.8136], ["O", 0.5941, 0.3296, 0.6779], ["O", 0.9, 0.8046, 0.7322], ["N", 0.2233, 0.8214, 0.7034], ["N", 0.3452, 0.9411, 0.7482], ["N", 0.0293, 0.4069, 0.7946], ["N", 0.7488, 0.5815, 0.6969], ["N", 0.1528, 0.8679, 0.6199], ["O", 0.6826, 0.7642, 0.7097], ["N", 0.2019, 0.3287, 0.7293], ["O", 0.646, 0.803, 0.9645], ["B", 0.3127, 0.4453, 0.7213], ["B", 0.777, 0.6206, 0.8899], ["O", 0.8519, 0.682, 0.6198], ["N", 0.6899, 0.6428, 0.8724], ["B", 0.4651, 0.1399, 0.6259], ["Si", 0.0079, 0.7109, 0.6331], ["N", 0.765, 0.5761, 0.9203], ["N", 0.2011, 0.4139, 0.8304], ["N", 0.8077, 0.9135, 0.824], ["O", 0.1171, 0.6836, 0.7471], ["Si", 0.5437, 0.6451, 0.8825], ["O", 0.3465, 0.73, 0.6183], ["N", 0.9355, 0.1579, 0.7189], ["O", 0.2999, 0.5833, 0.7891], ["O", 0.0338, 0.4025, 0.6689], ["O", 0.3495, 0.211, 0.8754], ["O", 0.0856, 0.2463, 0.8771], ["N", 0.866, 0.1335, 0.6252], ["N", 0.5124, 0.7924, 0.8758], ["N", 0.9951, 0.7255, 0.6688], ["B", 0.9935, 0.12, 0.6377], ["B", 0.9988, 0.3146, 0.9525], ["B", 0.2059, 0.1681, 0.8128], ["N", 0.336, 0.2351, 0.8044], ["B", 0.3108, 0.4178, 0.632], ["B", 0.3885, 0.5512, 0.6755], ["O", 0.6788, 0.5999, 0.7455], ["N", 0.3264, 0.1405, 0.6222], ["N", 0.0465, 0.4809, 0.9637], ["N", 0.9064, 0.4193, 0.7458], ["B", 0.4241, 0.209, 0.8997], ["N", 0.0291, 0.7342, 0.9262], ["B", 0.0893, 0.8636, 0.8009], ["N", 0.3754, 0.0832, 0.9163], ["N", 0.9349, 0.656, 0.8766], ["N", 0.5492, 0.7017, 0.9183], ["B", 0.6614, 0.424, 0.7011]]}, "structure_after_r2scan": {"lattice_angstrom": [[9.228, 5.328, 0.0], [-9.228, 5.328, 0.0], [0.0, 0.0, 46.809]], "sites_fractional": [["Si", 0.004, 0.5119, 0.5865], ["Si", 0.1671, 0.8398, 0.5832], ["Si", 0.0024, 0.0005, 0.5851], ["Si", 0.1685, 0.336, 0.5826], ["Si", 0.3349, 0.6788, 0.5844], ["Si", 0.3317, 0.1667, 0.5842], ["Si", 0.4912, 0.4955, 0.5857], ["Si", 0.6611, 0.8234, 0.5856], ["Si", 0.498, 0.9998, 0.5841], ["Si", 0.6623, 0.3265, 0.5891], ["Si", 0.8323, 0.6666, 0.5851], ["Si", 0.8365, 0.1574, 0.5886], ["C", 0.1677, 0.6716, 0.5708], ["C", 0.3338, 0.0025, 0.5698], ["C", 0.1665, 0.1676, 0.5705], ["C", 0.3328, 0.5073, 0.5714], ["C", 0.5038, 0.8368, 0.5711], ["C", 0.5004, 0.3329, 0.5729], ["C", 0.6629, 0.66, 0.5723], ["C", 0.8316, 0.9937, 0.573], ["C", 0.6709, 0.1657, 0.5741], ["C", 0.8293, 0.496, 0.5737], ["C", 0.9973, 0.8334, 0.5707], ["C", 0.9975, 0.3346, 0.5745], ["Si", 0.1669, 0.6675, 0.5312], ["Si", 0.333, 0.0001, 0.5307], ["Si", 0.167, 0.1662, 0.531], ["Si", 0.3337, 0.5021, 0.5314], ["Si", 0.5009, 0.8343, 0.5313], ["Si", 0.5006, 0.3333, 0.5321], ["Si", 0.666, 0.6649, 0.5318], ["Si", 0.8327, 0.9984, 0.5321], ["Si", 0.6683, 0.1668, 0.5326], ["Si", 0.8316, 0.4981, 0.5326], ["Si", 0.9992, 0.8335, 0.5311], ["Si", 0.9984, 0.3335, 0.5325], ["C", 0.1667, 0.5, 0.5183], ["C", 0.3333, 0.8333, 0.5183], ["C", 0.1667, 1.0, 0.5183], ["C", 0.3333, 0.3333, 0.5183], ["C", 0.5, 0.6667, 0.5183], ["C", 0.5, 0.1667, 0.5183], ["C", 0.6667, 0.5, 0.5183], ["C", 0.8333, 0.8333, 0.5183], ["C", 0.6667, 1.0, 0.5183], ["C", 0.8333, 0.3333, 0.5183], ["C", 0.0, 0.6667, 0.5183], ["C", 0.0, 0.1667, 0.5183], ["Si", 0.1667, 0.5, 0.4779], ["Si", 0.3333, 0.8333, 0.4779], ["Si", 0.1667, 1.0, 0.4779], ["Si", 0.3333, 0.3333, 0.4779], ["Si", 0.5, 0.6667, 0.4779], ["Si", 0.5, 0.1667, 0.4779], ["Si", 0.6667, 0.5, 0.4779], ["Si", 0.8333, 0.8333, 0.4779], ["Si", 0.6667, 1.0, 0.4779], ["Si", 0.8333, 0.3333, 0.4779], ["Si", 0.0, 0.6667, 0.4779], ["Si", 0.0, 0.1667, 0.4779], ["C", 0.1667, 0.6667, 0.4644], ["C", 0.3333, 0.0, 0.4644], ["C", 0.1667, 0.1667, 0.4644], ["C", 0.3333, 0.5, 0.4644], ["C", 0.5, 0.8333, 0.4644], ["C", 0.5, 0.3333, 0.4644], ["C", 0.6667, 0.6667, 0.4644], ["C", 0.8333, 0.0, 0.4644], ["C", 0.6667, 0.1667, 0.4644], ["C", 0.8333, 0.5, 0.4644], ["C", 0.0, 0.8333, 0.4644], ["C", 0.0, 0.3333, 0.4644], ["Si", 0.1667, 0.6667, 0.4241], ["Si", 0.3333, 0.0, 0.4241], ["Si", 0.1667, 0.1667, 0.4241], ["Si", 0.3333, 0.5, 0.4241], ["Si", 0.5, 0.8333, 0.4241], ["Si", 0.5, 0.3333, 0.4241], ["Si", 0.6667, 0.6667, 0.4241], ["Si", 0.8333, 0.0, 0.4241], ["Si", 0.6667, 0.1667, 0.4241], ["Si", 0.8333, 0.5, 0.4241], ["Si", 0.0, 0.8333, 0.4241], ["Si", 0.0, 0.3333, 0.4241], ["C", 1.0, 0.5, 0.4107], ["C", 0.1667, 0.8333, 0.4107], ["C", 0.0, 0.0, 0.4107], ["C", 0.1667, 0.3333, 0.4107], ["C", 0.3333, 0.6667, 0.4107], ["C", 0.3333, 0.1667, 0.4107], ["C", 0.5, 0.5, 0.4107], ["C", 0.6667, 0.8333, 0.4107], ["C", 0.5, 1.0, 0.4107], ["C", 0.6667, 0.3333, 0.4107], ["C", 0.8333, 0.6667, 0.4107], ["C", 0.8333, 0.1667, 0.4107], ["Si", 1.0, 0.5, 0.3703], ["Si", 0.1667, 0.8333, 0.3703], ["Si", 0.0, 0.0, 0.3703], ["Si", 0.1667, 0.3333, 0.3703], ["Si", 0.3333, 0.6667, 0.3703], ["Si", 0.3333, 0.1667, 0.3703], ["Si", 0.5, 0.5, 0.3703], ["Si", 0.6667, 0.8333, 0.3703], ["Si", 0.5, 1.0, 0.3703], ["Si", 0.6667, 0.3333, 0.3703], ["Si", 0.8333, 0.6667, 0.3703], ["Si", 0.8333, 0.1667, 0.3703], ["C", 0.1667, 0.6667, 0.3568], ["C", 0.3333, 0.0, 0.3568], ["C", 0.1667, 0.1667, 0.3568], ["C", 0.3333, 0.5, 0.3568], ["C", 0.5, 0.8333, 0.3568], ["C", 0.5, 0.3333, 0.3568], ["C", 0.6667, 0.6667, 0.3568], ["C", 0.8333, 0.0, 0.3568], ["C", 0.6667, 0.1667, 0.3568], ["C", 0.8333, 0.5, 0.3568], ["C", 0.0, 0.8333, 0.3568], ["C", 0.0, 0.3333, 0.3568], ["H", 0.1667, 0.6667, 0.334], ["H", 0.3333, 0.0, 0.334], ["H", 0.1667, 0.1667, 0.334], ["H", 0.3333, 0.5, 0.334], ["H", 0.5, 0.8333, 0.334], ["H", 0.5, 0.3333, 0.334], ["H", 0.6667, 0.6667, 0.334], ["H", 0.8333, 0.0, 0.334], ["H", 0.6667, 0.1667, 0.334], ["H", 0.8333, 0.5, 0.334], ["H", 0.0, 0.8333, 0.334], ["H", 0.0, 0.3333, 0.334], ["Si", 0.0073, 0.4947, 0.9998], ["Si", 0.1677, 0.8311, 0.0027], ["Si", 0.0007, 0.0026, 0.0065], ["Si", 0.1573, 0.3228, 0.0007], ["Si", 0.3357, 0.6653, 0.9998], ["Si", 0.3282, 0.1669, 0.9997], ["Si", 0.5067, 0.503, 0.9973], ["Si", 0.6623, 0.8262, 0.999], ["Si", 0.491, 0.0044, 0.9982], ["Si", 0.6672, 0.336, 0.999], ["Si", 0.8373, 0.6661, 0.0001], ["Si", 0.8312, 0.1755, 0.0003], ["C", 0.168, 0.6647, 0.0145], ["C", 0.3297, 0.0021, 0.0142], ["C", 0.1675, 0.1657, 0.0156], ["C", 0.334, 0.4955, 0.012], ["C", 0.5006, 0.8375, 0.0119], ["C", 0.4995, 0.3341, 0.012], ["C", 0.6699, 0.6664, 0.0136], ["C", 0.83, 0.0004, 0.011], ["C", 0.6608, 0.1663, 0.0131], ["C", 0.8377, 0.4993, 0.0125], ["C", 0.9998, 0.8343, 0.0141], ["C", 0.9992, 0.3303, 0.0157], ["Si", 0.1669, 0.6655, 0.054], ["Si", 0.3336, 0.001, 0.054], ["Si", 0.1678, 0.1669, 0.0552], ["Si", 0.3336, 0.4989, 0.0529], ["Si", 0.4997, 0.8343, 0.0529], ["Si", 0.5001, 0.3338, 0.0529], ["Si", 0.6665, 0.6657, 0.0535], ["Si", 0.8322, 1.0, 0.0538], ["Si", 0.6651, 0.1667, 0.0533], ["Si", 0.8341, 0.4992, 0.0532], ["Si", 0.9998, 0.8333, 0.0548], ["Si", 0.0001, 0.3336, 0.0546], ["C", 0.1667, 0.5, 0.0671], ["C", 0.3333, 0.8333, 0.0671], ["C", 0.1667, 1.0, 0.0671], ["C", 0.3333, 0.3333, 0.0671], ["C", 0.5, 0.6667, 0.0671], ["C", 0.5, 0.1667, 0.0671], ["C", 0.6667, 0.5, 0.0671], ["C", 0.8333, 0.8333, 0.0671], ["C", 0.6667, 1.0, 0.0671], ["C", 0.8333, 0.3333, 0.0671], ["C", 0.0, 0.6667, 0.0671], ["C", 0.0, 0.1667, 0.0671], ["Si", 0.1667, 0.5, 0.1076], ["Si", 0.3333, 0.8333, 0.1076], ["Si", 0.1667, 1.0, 0.1076], ["Si", 0.3333, 0.3333, 0.1076], ["Si", 0.5, 0.6667, 0.1076], ["Si", 0.5, 0.1667, 0.1076], ["Si", 0.6667, 0.5, 0.1076], ["Si", 0.8333, 0.8333, 0.1076], ["Si", 0.6667, 1.0, 0.1076], ["Si", 0.8333, 0.3333, 0.1076], ["Si", 0.0, 0.6667, 0.1076], ["Si", 0.0, 0.1667, 0.1076], ["C", 0.1667, 0.6667, 0.1211], ["C", 0.3333, 0.0, 0.1211], ["C", 0.1667, 0.1667, 0.1211], ["C", 0.3333, 0.5, 0.1211], ["C", 0.5, 0.8333, 0.1211], ["C", 0.5, 0.3333, 0.1211], ["C", 0.6667, 0.6667, 0.1211], ["C", 0.8333, 0.0, 0.1211], ["C", 0.6667, 0.1667, 0.1211], ["C", 0.8333, 0.5, 0.1211], ["C", 0.0, 0.8333, 0.1211], ["C", 0.0, 0.3333, 0.1211], ["Si", 0.1667, 0.6667, 0.1614], ["Si", 0.3333, 0.0, 0.1614], ["Si", 0.1667, 0.1667, 0.1614], ["Si", 0.3333, 0.5, 0.1614], ["Si", 0.5, 0.8333, 0.1614], ["Si", 0.5, 0.3333, 0.1614], ["Si", 0.6667, 0.6667, 0.1614], ["Si", 0.8333, 0.0, 0.1614], ["Si", 0.6667, 0.1667, 0.1614], ["Si", 0.8333, 0.5, 0.1614], ["Si", 0.0, 0.8333, 0.1614], ["Si", 0.0, 0.3333, 0.1614], ["C", 1.0, 0.5, 0.1747], ["C", 0.1667, 0.8333, 0.1747], ["C", 0.0, 0.0, 0.1747], ["C", 0.1667, 0.3333, 0.1747], ["C", 0.3333, 0.6667, 0.1747], ["C", 0.3333, 0.1667, 0.1747], ["C", 0.5, 0.5, 0.1747], ["C", 0.6667, 0.8333, 0.1747], ["C", 0.5, 1.0, 0.1747], ["C", 0.6667, 0.3333, 0.1747], ["C", 0.8333, 0.6667, 0.1747], ["C", 0.8333, 0.1667, 0.1747], ["Si", 1.0, 0.5, 0.2152], ["Si", 0.1667, 0.8333, 0.2152], ["Si", 0.0, 0.0, 0.2152], ["Si", 0.1667, 0.3333, 0.2152], ["Si", 0.3333, 0.6667, 0.2152], ["Si", 0.3333, 0.1667, 0.2152], ["Si", 0.5, 0.5, 0.2152], ["Si", 0.6667, 0.8333, 0.2152], ["Si", 0.5, 1.0, 0.2152], ["Si", 0.6667, 0.3333, 0.2152], ["Si", 0.8333, 0.6667, 0.2152], ["Si", 0.8333, 0.1667, 0.2152], ["C", 0.1667, 0.6667, 0.2286], ["C", 0.3333, 0.0, 0.2286], ["C", 0.1667, 0.1667, 0.2286], ["C", 0.3333, 0.5, 0.2286], ["C", 0.5, 0.8333, 0.2286], ["C", 0.5, 0.3333, 0.2286], ["C", 0.6667, 0.6667, 0.2286], ["C", 0.8333, 0.0, 0.2286], ["C", 0.6667, 0.1667, 0.2286], ["C", 0.8333, 0.5, 0.2286], ["C", 0.0, 0.8333, 0.2286], ["C", 0.0, 0.3333, 0.2286], ["H", 0.1667, 0.6667, 0.2515], ["H", 0.3333, 0.0, 0.2515], ["H", 0.1667, 0.1667, 0.2515], ["H", 0.3333, 0.5, 0.2515], ["H", 0.5, 0.8333, 0.2515], ["H", 0.5, 0.3333, 0.2515], ["H", 0.6667, 0.6667, 0.2515], ["H", 0.8333, 0.0, 0.2515], ["H", 0.6667, 0.1667, 0.2515], ["H", 0.8333, 0.5, 0.2515], ["H", 0.0, 0.8333, 0.2515], ["H", 0.0, 0.3333, 0.2515], ["B", 0.4281, 0.801, 0.8583], ["B", 0.5576, 0.6697, 0.6978], ["B", 0.9672, 0.6575, 0.8442], ["N", 0.7763, 0.1111, 0.8869], ["B", 0.0855, 0.6972, 0.6912], ["B", 0.123, 0.3302, 0.667], ["N", 0.592, 0.3723, 0.7783], ["N", 0.9944, 0.8859, 0.7897], ["N", 0.4669, 0.9997, 0.6208], ["O", 0.7815, 0.1163, 0.678], ["O", 0.4476, 0.4709, 0.6201], ["B", 0.4426, 0.9255, 0.938], ["B", 0.9572, 0.4489, 0.677], ["N", 0.8615, 0.3529, 0.8785], ["B", 0.0495, 0.7409, 0.8958], ["B", 0.4712, 0.2997, 0.7913], ["N", 0.2801, 0.4189, 0.6611], ["O", 0.1842, 0.3356, 0.617], ["O", 0.1691, 0.8665, 0.8868], ["N", 0.305, 0.167, 0.9623], ["B", 0.6836, 0.3414, 0.6538], ["O", 0.8949, 0.5108, 0.8371], ["N", 0.5018, 0.9574, 0.6983], ["B", 0.2333, 0.8244, 0.8261], ["Si", 0.9376, 0.904, 0.7556], ["B", 0.5799, 0.6715, 0.9477], ["N", 0.4167, 0.5443, 0.7067], ["Si", 0.0687, 0.2333, 0.8437], ["N", 0.7107, 0.1271, 0.736], ["N", 0.836, 0.4443, 0.662], ["N", 0.0335, 0.1688, 0.6674], ["N", 0.6147, 0.2768, 0.6259], ["B", 0.2795, 0.9241, 0.9066], ["B", 0.7539, 0.6627, 0.722], ["N", 0.2482, 0.8884, 0.798], ["B", 0.1941, 0.5664, 0.9593], ["B", 0.9229, 0.3569, 0.7738], ["B", 0.9232, 0.1417, 0.6893], ["N", 0.2198, 0.2765, 0.92], ["B", 0.6763, 0.0749, 0.9092], ["N", 0.0744, 0.7743, 0.8292], ["B", 0.8486, 0.578, 0.6768], ["N", 0.564, 0.9427, 0.9208], ["B", 0.2146, 0.2353, 0.9492], ["O", 0.4566, 0.5945, 0.8282], ["B", 0.1625, 0.7842, 0.9416], ["B", 0.1862, 0.4507, 0.8029], ["B", 0.4437, 0.633, 0.8006], ["N", 0.2957, 0.8287, 0.9262], ["B", 0.6484, 0.1542, 0.7898], ["N", 0.3835, 0.4823, 0.8736], ["N", 0.5462, 0.5276, 0.9604], ["N", 0.3316, 0.8078, 0.8433], ["B", 0.8307, 0.2163, 0.8643], ["B", 0.0929, 0.2692, 0.9065], ["N", 0.9891, 0.2926, 0.9204], ["N", 0.8386, 0.2227, 0.9655], ["B", 0.6974, 0.8128, 0.8099], ["O", 0.0266, 0.5713, 0.6196], ["B", 0.7615, 0.0604, 0.6478], ["B", 0.2282, 0.7907, 0.7351], ["B", 0.3455, 0.485, 0.844], ["B", 0.8936, 0.4827, 0.8661], ["N", 0.0197, 0.5496, 0.7019], ["B", 0.7602, 0.2843, 0.7351], ["O", 0.7176, 0.2179, 0.9223], ["B", 0.6409, 0.844, 0.7639], ["B", 0.588, 0.7817, 0.6461], ["N", 0.6705, 0.3382, 0.9615], ["N", 0.4544, 0.0229, 0.9619], ["O", 0.5405, 0.8409, 0.746], ["Si", 0.6123, 0.4373, 0.9386], ["B", 0.3699, 0.9527, 0.7791], ["N", 0.5855, 0.7512, 0.7899], ["O", 0.1598, 0.8214, 0.9689], ["Si", 0.5255, 0.9798, 0.7359], ["B", 0.8593, 0.267, 0.9038], ["N", 0.518, 0.6721, 0.6674], ["B", 0.0834, 0.165, 0.7301], ["O", 0.864, 0.6752, 0.9661], ["B", 0.6199, 0.9863, 0.681], ["N", 0.7947, 0.254, 0.7917], ["Si", 0.3499, 0.3378, 0.8935], ["B", 0.8133, 0.069, 0.7383], ["B", 0.6474, 0.4354, 0.7515], ["B", 0.3773, 0.0937, 0.9482], ["N", 0.6336, 0.9281, 0.6547], ["N", 0.4958, 0.3413, 0.9119], ["N", 0.5186, 0.0464, 0.7872], ["N", 0.3316, 0.6571, 0.9635], ["N", 0.0451, 0.0302, 0.6224], ["N", 0.6662, 0.3446, 0.729], ["B", 0.5466, 0.8129, 0.9065], ["N", 0.1102, 0.2611, 0.966], ["B", 0.3518, 0.8691, 0.6874], ["B", 0.0219, 0.5342, 0.7322], ["N", 0.9036, 0.2186, 0.8382], ["B", 0.8867, 0.6518, 0.9381], ["B", 0.1756, 0.0097, 0.6251], ["N", 0.0773, 0.0958, 0.8248], ["B", 0.3755, 0.8543, 0.6323], ["O", 0.6332, 0.774, 0.6191], ["O", 0.3275, 0.8329, 0.6594], ["O", 0.0812, 0.054, 0.7446], ["B", 0.7376, 0.2569, 0.9516], ["B", 0.9085, 0.2827, 0.8117], ["N", 0.7948, 0.9496, 0.7571], ["B", 0.9554, 0.9545, 0.8137], ["O", 0.5954, 0.3095, 0.6774], ["O", 0.8972, 0.7736, 0.7332], ["N", 0.2228, 0.8039, 0.7042], ["N", 0.3495, 0.9171, 0.7489], ["N", 0.0363, 0.3828, 0.7943], ["N", 0.7453, 0.5593, 0.6969], ["N", 0.1508, 0.8625, 0.6201], ["O", 0.6848, 0.7444, 0.7102], ["N", 0.2058, 0.3017, 0.7268], ["O", 0.6472, 0.7967, 0.9647], ["B", 0.3178, 0.4222, 0.7209], ["B", 0.7789, 0.6066, 0.8897], ["O", 0.8529, 0.6779, 0.6199], ["N", 0.6935, 0.6289, 0.872], ["B", 0.4651, 0.1355, 0.6262], ["Si", 0.0072, 0.7042, 0.6339], ["N", 0.7655, 0.5652, 0.9204], ["N", 0.208, 0.3971, 0.8304], ["N", 0.8141, 0.8963, 0.8238], ["O", 0.1225, 0.6596, 0.7475], ["Si", 0.5494, 0.6353, 0.8824], ["O", 0.3456, 0.7256, 0.6184], ["N", 0.9391, 0.1361, 0.7186], ["O", 0.3074, 0.5613, 0.7885], ["O", 0.0404, 0.3935, 0.6683], ["O", 0.3459, 0.2008, 0.8756], ["O", 0.0931, 0.2381, 0.8777], ["N", 0.8627, 0.1265, 0.6255], ["N", 0.5219, 0.7841, 0.876], ["N", 0.9937, 0.7105, 0.6696], ["B", 0.993, 0.1132, 0.6378], ["B", 0.9969, 0.3049, 0.9522], ["B", 0.215, 0.152, 0.8135], ["N", 0.3455, 0.2229, 0.805], ["B", 0.3121, 0.4091, 0.6321], ["B", 0.3916, 0.5379, 0.6759], ["O", 0.6692, 0.5692, 0.7452], ["N", 0.3259, 0.1358, 0.6218], ["N", 0.0504, 0.474, 0.9637], ["N", 0.9137, 0.3948, 0.7454], ["B", 0.419, 0.1971, 0.8999], ["N", 0.0294, 0.7205, 0.926], ["B", 0.095, 0.845, 0.801], ["N", 0.3689, 0.0715, 0.9165], ["N", 0.9369, 0.638, 0.8765], ["N", 0.557, 0.6933, 0.9184], ["B", 0.6635, 0.4011, 0.7012]]}, "definitions": "The barrier for holes is the channel's valence edge less the insulator's, and that for electrons is the insulator's conduction edge less the channel's. By our own rule, the glass's valence edge passes over one filled level for every 20 anions, which in oxides usually puts it 0.2 to 0.7 eV under the highest, and with nitrogen can put it further. Its conduction edge passes over up to as many empty levels that are spread over fewer than ten atoms.", "run_times": ["r²SCAN and HSE06 on the channel's crystal (8 atoms): 8 s on 16 vCPUs (Intel Xeon).", "melt, quench and vibrations of the glass with PET-MAD, 6 runs (146 atoms): 2,178 to 2,902 s each on 4 vCPUs (AMD EPYC).", "r²SCAN relaxation of the glass in the DFT code, 5 runs (146 atoms): 243 to 672 s each on 16 vCPUs (Intel Xeon).", "levels of the glass in the DFT code, once with HSE06 and twice with dielectric-dependent PBE0, 5 runs (146 atoms): 299 to 509 s each on 16 vCPUs (Intel Xeon).", "r²SCAN relaxation of the glass in the DFT code, with no result: 959 s on 16 vCPUs (Intel Xeon).", "melt and quench of the insulator on the channel with PET-MAD, 10 runs (323 atoms): 762 to 2,171 s each on 16 vCPUs (AMD EPYC, Intel Xeon).", "r²SCAN relaxation of the stack in the DFT code, 10 runs (419 atoms): 166 to 948 s each on 16 vCPUs (Intel Xeon)."]}